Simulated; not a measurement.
{"material": "amorphous WO₃", "defect": "Mn in place of W", "method": "These results are calculated by density functional theory, in the hybrid HSE06 unless a key names another functional. The film is modelled by 6 periodic cells, with no surface, which were chosen from 7 for a low energy and a wide gap. First the learned potential PET-MAD-S 1.6 quenched them from the melt at about 70 K/ps, with springs to keep hot anions from pairing. r²SCAN then aged each by keeping whichever of over 100 local disturbances lowered it, and r²SCAN+rVV10 relaxed it to zero stress. Plain r²SCAN then relaxed its atoms once more. Each site is a random W atom of a cell. The film only relaxes about the defect, and isn't melted or annealed with it, so an impurity that was there during growth may be bonded otherwise. Our plane-wave PAW DFT code relaxed each charge at fixed volume and spin, first in r²SCAN (500 eV) from distorted starts and from the neighbouring charges' structures, and then in HSE06 (450 eV) from the best of those, and at some sites also from the bond that two holes make in the cell with nothing added, at Γ. Spin–orbit coupling and zero-point motion are left out. Charged cells have Kumagai and Oba's correction, and vertical levels that of Gake et al., both in our own code, with the film's dielectric constants from perturbation theory in r²SCAN, at Γ in one to three of its cells. A carrier that is trapped away from the defect gets a point charge of its own, even in a neutral cell. Where such a neutral has one pair and no spin, the defect's point charge is shifted by the dipole of the ions' moves. With a distant carrier the correction is rough, and can be off by more than the error stated below.", "known_error": "In our tests, mostly on vacancies, H and main-group guests in oxides and nitrides, a site's thermodynamic level in HSE06 moved by 0.05 eV in VASP at the same structures (root mean square), by 0.2 in a cell four times as large, and by 0.2 with 60% more starts, which moved a mean of six sites by 0.1. Most hardly moved, and a few by 1 eV or more. Those starts moved HSE06's vertical levels by 0.4 eV, and formation energies in both HSE06 and r²SCAN by 0.2, apart from two sites in Si₃N₄. Where we compared them, HSE06's gaps of such cells lay from about 1.5 eV under measured ones (SiO₂ and AlN) to about 1 over (Nb₂O₅), so whether a level near an edge is in a real film's gap isn't settled.", "check_against_measurements": "In HSE06, eleven vertical levels in amorphous oxides were 0.9 eV from measured absorption, photoemission and detrapping energies (root mean square), which misses our bar of 0.6, though an absorption also has the attraction that these leave out. The error in a change was 1.2 eV, against 2.1 for predicting none. HSE06's thermodynamic levels in two silicate glasses failed against redox potentials in melts: under 80% of pairs were in order, and changes were worse than predicting none. A melt compensates each charge and these cells don't, and the errors follow the defect's charge, by about 1 eV for each unit.", "definitions": "A level is the Fermi level at which two relaxed charges are equal in energy, whatever barrier lies between them. A vertical level keeps the atoms of its first charge, and has no attraction between electron and hole. Each method's edges are its own highest filled and lowest empty levels of the same cell with nothing added. They can be tail states, and they and the film's own traps can lie on the miscoordinated atoms that a fast quench leaves. U is the level at which a charge gains an electron less that at which it loses one. It is given only at sites where every carrier is on or beside the defect, and the spin on the Mn changes in both steps with no bond between anions made or broken, so its mean needn't be the difference of the mean levels. A carrier counts as spread if under about half of it lies in a sphere of 15 atoms' volume. So small a cell can't hold a shallow, hydrogen-like state. A state with no unpaired electron is spin-restricted. Each method has its own state of each charge, which is the lowest that it found before any correction, except that one with a spread carrier has to be 0.7 eV lower to count, and one with a carrier trapped elsewhere 0.5 eV. Charges that weren't tried can be lower, as the film itself can trap further carriers. A bond is any contact within 0.45 Å of the covalent radii's sum that no third atom bridges at over 80°. But two cations, or two anions, that have two N or O neighbours in common count as bonded only if they share a filled orbital near the gap. Formation energies have the Fermi level at the method's own valence edge, and exchange atoms with δ-Mn and bcc W. They leave out what the glass itself gained, where undoing the defect shows a gain. If the Mn held all the change, its formal valence would be the charge plus 6. An atom's spin or share is that in its Voronoi cell. Where a state lists contacts between the film's cations, two that have an N or O neighbour in common appear only if they share a filled orbital near the gap. A real bond can be missing from that list.", "charges_tried": ["0", "−1", "−2", "−3", "−4"], "site": "5 of 6", "place_angstrom": [1.42, 8.78, -0.11], "bonds_of_the_W_that_was_there_in_r2scan": "O at 1.79, O at 1.79, O at 1.82, O at 1.96, O at 2.05, O at 2.18 Å", "the_host_cells_atoms_by_number_of_bonds_in_r2scan": {"O": {"1": 19, "2": 59, "3": 2, "4": 1}, "W": {"4": 2, "5": 11, "6": 14}}, "structure_before_relaxing_made_from_the_r2scan_host": {"lattice_angstrom": [[13.374, -1.443, -0.63], [-1.447, 11.248, -0.849], [-0.595, -0.816, 14.211]], "positions_angstrom": {"O1": [7.93, -0.95, 10.58], "O2": [1.66, 8.28, 4.82], "O3": [2.89, 4.2, 7.18], "O4": [11.06, 7.32, 10.98], "O5": [3.67, 4.47, -1.03], "O6": [5.8, 1.0, 13.65], "O7": [8.21, 0.71, 8.37], "O8": [-0.3, 8.32, -0.33], "O9": [2.09, 5.77, 5.51], "O10": [-0.54, 13.14, 4.36], "O11": [12.19, 4.43, -0.32], "O12": [3.42, 1.21, 6.12], "O13": [3.46, 5.69, 9.43], "O14": [5.84, 3.75, 13.63], "O15": [7.84, 7.04, 8.69], "O16": [6.9, 5.35, 4.56], "O17": [5.08, 8.54, 5.08], "O18": [1.64, 6.69, -0.65], "O19": [-0.4, 6.8, 5.9], "O20": [3.27, 6.13, 12.15], "O21": [5.88, 5.68, 10.24], "O22": [7.92, 1.1, 1.67], "O23": [0.51, 3.39, 12.7], "O24": [0.62, 9.84, 10.34], "O25": [-3.66, 6.85, 10.05], "O26": [6.2, 7.37, 2.68], "O27": [7.21, 4.53, 8.21], "O28": [2.78, 0.08, 9.19], "O29": [3.03, 1.44, 2.77], "O30": [1.18, 8.39, 12.4], "O31": [1.45, 4.8, 10.67], "O32": [3.33, 8.43, 0.15], "O33": [3.04, 2.9, 9.39], "O34": [4.44, 5.93, 4.45], "O35": [-1.07, 6.34, 11.54], "O36": [5.82, 9.74, 0.2], "O37": [1.35, 10.52, 0.43], "O38": [5.23, 7.59, 11.85], "O39": [3.17, 3.33, 4.43], "O40": [10.3, -0.29, 13.79], "O41": [6.89, 9.04, 7.17], "O42": [3.28, 7.71, 6.97], "O43": [6.28, 10.46, 12.46], "O44": [9.88, 5.69, 12.91], "O45": [1.31, 8.28, 1.88], "O46": [0.8, 8.83, 7.28], "O47": [7.24, 1.49, 10.84], "O48": [0.71, 10.76, 3.5], "O49": [3.08, -0.27, 13.44], "O50": [-1.12, 8.32, 9.1], "O51": [8.71, 9.03, 11.07], "O52": [9.65, 8.48, 6.99], "O53": [9.69, 0.83, 11.44], "O54": [10.35, 3.34, 11.51], "O55": [5.14, 7.86, 8.94], "O56": [5.92, 6.74, 6.68], "O57": [3.69, 9.47, 12.51], "O58": [5.3, 1.23, 9.15], "O59": [9.88, 8.29, 13.41], "O60": [4.44, -0.23, 11.14], "O61": [8.25, 2.56, 13.21], "O62": [5.25, 0.45, 1.33], "O63": [0.55, 3.44, 8.47], "O64": [4.39, 2.77, 0.71], "O65": [1.24, 6.07, 7.99], "O66": [1.91, 1.93, 0.27], "O67": [0.2, -0.36, 9.06], "O68": [4.63, 2.32, 11.52], "O69": [2.16, 1.4, 11.48], "O70": [-0.5, 0.79, 12.27], "O71": [8.54, 5.88, 6.47], "O72": [5.73, 7.0, 0.08], "O73": [8.07, 6.54, 11.33], "O74": [2.95, 8.22, 10.38], "O75": [3.34, 9.81, 3.1], "O76": [7.71, 7.84, 4.97], "O77": [8.01, 3.16, 5.9], "O78": [7.95, 3.98, 10.74], "O79": [5.28, 4.11, 6.17], "O80": [11.86, 4.17, 8.28], "O81": [4.6, 10.06, 7.61], "W82": [3.67, 4.66, 5.5], "W83": [8.65, 2.47, 11.57], "W84": [4.74, 2.51, 13.33], "W85": [8.14, 7.74, 6.88], "W86": [-2.12, 6.05, 13.2], "W87": [4.94, 8.34, 6.91], "W88": [11.49, 5.44, 9.33], "W89": [2.47, 1.43, 4.72], "W90": [1.18, 7.13, 6.41], "W91": [7.0, 0.33, 0.49], "W92": [0.9, 1.63, 12.73], "W93": [4.37, 6.98, 10.23], "W94": [9.6, 7.51, 11.92], "W95": [9.35, -0.67, 12.45], "W96": [2.31, 9.73, 11.35], "W97": [3.53, 1.15, 1.07], "W98": [1.75, 9.27, 3.33], "W99": [6.15, 7.06, 4.34], "W100": [7.21, 4.58, 6.31], "W101": [3.75, 1.37, 10.01], "W102": [1.88, 4.44, 8.73], "W103": [7.6, 5.56, 9.77], "W104": [1.95, 4.88, 12.42], "W105": [5.0, 8.32, -0.67], "W106": [-0.01, 9.82, 8.62], "W107": [7.07, 0.12, 9.47], "Mn108": [1.42, 8.78, -0.11]}}, "gap_in_hse06_ev": 3.59, "gap_in_r2scan_ev": 2.62, "levels": [{"charges": "0/−1", "above_valence_edge_in_hse06_ev": 1.55, "below_conduction_edge_in_hse06_ev": 2.04, "above_valence_edge_in_r2scan_ev": 0.57, "notes_on_hse06": ["Here a carrier lies mainly on the film's atoms beyond the defect's first neighbours at charge 0 and −1, in a trap that the film has anyway or that the defect made."]}, {"charges": "−1/−2", "above_valence_edge_in_hse06_ev": null, "below_conduction_edge_in_hse06_ev": null, "notes_on_hse06": ["Here there is no value, as at charge −2 two holes may do better in the bond that they make in the cell with nothing added, which the search didn't settle."]}, {"charges": "−2/−3", "above_valence_edge_in_hse06_ev": null, "below_conduction_edge_in_hse06_ev": null, "notes_on_hse06": ["Here there is no value, as at charge −2 two holes may do better in the bond that they make in the cell with nothing added, which the search didn't settle."]}, {"charges": "−3/−4", "above_valence_edge_in_hse06_ev": 2.73, "below_conduction_edge_in_hse06_ev": 0.86, "above_valence_edge_in_r2scan_ev": 2.32}, {"charges": "−1/−3", "above_valence_edge_in_hse06_ev": 1.87, "below_conduction_edge_in_hse06_ev": 1.72, "above_valence_edge_in_r2scan_ev": 1.15, "notes_on_hse06": ["Here a carrier lies mainly on the film's atoms beyond the defect's first neighbours at charge −1, in a trap that the film has anyway or that the defect made."]}], "vertical_levels": [{"from_charge": "−3", "to_charge": "−2", "above_valence_edge_in_hse06_ev": 0.42, "below_conduction_edge_in_hse06_ev": 3.17}, {"from_charge": "−3", "to_charge": "−4", "above_valence_edge_in_hse06_ev": 4.48, "below_conduction_edge_in_hse06_ev": -0.89, "notes_on_hse06": ["Here it lies within the conduction band."]}, {"from_charge": "−4", "to_charge": "−3", "above_valence_edge_in_hse06_ev": 1.37, "below_conduction_edge_in_hse06_ev": 2.22}], "gained_by_the_glass_itself_in_hse06_ev": 0.33, "states_in_hse06": [{"charge": "0", "unpaired_electrons": 3, "carriers": "some trapped elsewhere in the film", "lowest_of_the_charges_tried_at_fermi_levels": "unknown, as one charge has no reliable energy", "correction_included_in_hse06_ev": 0.41, "bonds_of_the_added_Mn": "O at 1.88, O at 1.88, O at 1.88, O at 1.94, O at 2.04 Å", "new_bonds_between_anions": ["O1–O41 at 1.29 Å"], "atoms_with_most_spin": [{"atom": "Mn108", "spin": 3.68}, {"atom": "O1", "spin": -0.56, "from_the_added_atom_angstrom": 9.2, "bonds": "O at 1.29, W at 2.33 Å"}, {"atom": "O41", "spin": -0.41, "from_the_added_atom_angstrom": 8.6, "bonds": "O at 1.29, W at 2.23, W at 2.36 Å"}], "trapped_pairs": [{"what": "two holes, in a new bond", "mainly_on": [{"atom": "O1", "from_the_added_atom_angstrom": 9.2, "bonds": "O at 1.29, W at 2.33 Å"}, {"atom": "O41", "from_the_added_atom_angstrom": 8.6, "bonds": "O at 1.29, W at 2.23, W at 2.36 Å"}]}], "other_minima": [{"uncorrected_energy_over_this_in_hse06_ev": 0.39, "unpaired_electrons": 3}, {"uncorrected_energy_over_this_in_hse06_ev": 1.18, "unpaired_electrons": 3, "carriers": "on or beside the defect"}, {"uncorrected_energy_over_this_in_hse06_ev": 2.03, "unpaired_electrons": 1}, {"uncorrected_energy_over_this_in_hse06_ev": 2.43, "unpaired_electrons": 3, "carriers": "on or beside the defect"}, {"uncorrected_energy_over_this_in_hse06_ev": 2.72, "unpaired_electrons": 1, "carriers": "on or beside the defect"}, {"uncorrected_energy_over_this_in_hse06_ev": 3.0, "unpaired_electrons": 1, "carriers": "on or beside the defect"}], "unpaired_electrons_tried_in_either_method": [1, 3], "starts": {"HSE06": 10, "r²SCAN": 19}, "largest_force_ev_per_angstrom": 0.025, "relaxed_positions_of_atoms_that_moved_over_0.15_angstrom": {"O1": [8.7, -0.9, 8.77], "O2": [1.09, 8.56, 5.28], "O3": [3.17, 4.49, 7.15], "O4": [11.02, 7.83, 9.98], "O5": [3.58, 3.92, -1.25], "O6": [6.21, 1.08, 13.89], "O7": [7.66, 1.41, 7.59], "O8": [0.08, 8.37, -0.2], "O9": [2.0, 6.08, 5.58], "O10": [-0.93, 13.6, 3.77], "O11": [11.91, 4.6, -0.71], "O12": [2.7, 1.94, 6.23], "O13": [3.58, 5.75, 9.57], "O14": [5.75, 3.77, 13.32], "O15": [8.04, 6.95, 8.55], "O16": [6.87, 5.68, 4.4], "O17": [5.04, 8.75, 5.23], "O18": [1.24, 6.13, -0.82], "O19": [-0.62, 6.65, 6.31], "O20": [3.15, 5.71, 12.66], "O21": [6.06, 5.88, 10.04], "O22": [7.91, 0.66, 1.93], "O23": [0.56, 2.91, 12.58], "O24": [0.45, 9.34, 10.67], "O25": [-3.88, 6.32, 9.74], "O26": [6.18, 7.91, 2.78], "O27": [7.1, 4.53, 7.88], "O28": [2.83, 0.42, 8.53], "O29": [3.29, 1.71, 3.0], "O30": [1.9, 8.66, 12.9], "O31": [1.6, 4.58, 10.65], "O32": [3.32, 7.93, 0.62], "O33": [3.26, 2.99, 9.42], "O34": [4.39, 6.3, 4.45], "O35": [-0.78, 5.51, 11.3], "O36": [5.44, 9.58, -0.06], "O37": [1.34, 10.92, 0.51], "O38": [4.97, 7.28, 11.97], "O39": [2.85, 3.8, 4.31], "O40": [10.76, -0.59, 14.19], "O41": [7.03, 9.21, 7.37], "O42": [3.21, 7.84, 7.1], "O43": [6.58, 10.3, 12.76], "O44": [10.92, 5.67, 11.42], "O45": [1.43, 8.86, 2.29], "O46": [0.41, 8.52, 8.01], "O47": [7.65, 0.97, 10.44], "O48": [0.44, 11.16, 3.73], "O49": [2.97, 0.05, 13.2], "O50": [-1.44, 7.3, 9.24], "O52": [9.92, 8.16, 6.86], "O53": [9.74, 0.66, 11.86], "O54": [10.24, 3.04, 10.67], "O55": [5.19, 8.17, 9.01], "O56": [5.94, 6.94, 6.76], "O57": [3.97, 10.11, 12.02], "O58": [5.31, 1.37, 9.02], "O59": [10.25, 7.71, 12.91], "O60": [3.98, -0.48, 10.74], "O61": [8.49, 2.84, 12.88], "O63": [0.86, 3.34, 8.25], "O64": [4.61, 2.76, 0.72], "O65": [1.32, 5.99, 8.11], "O66": [2.08, 2.15, 0.49], "O67": [0.34, -0.65, 9.52], "O68": [4.77, 1.87, 11.57], "O69": [2.06, 1.25, 11.06], "O70": [-0.01, 0.25, 12.66], "O71": [8.57, 5.83, 6.21], "O72": [5.83, 6.86, 0.37], "O73": [8.39, 6.25, 11.08], "O75": [3.04, 10.25, 4.07], "O76": [7.64, 8.09, 5.14], "O77": [7.75, 3.2, 5.4], "O78": [7.67, 3.62, 10.42], "O79": [5.23, 4.27, 5.8], "O80": [11.55, 3.17, 8.19], "O81": [4.7, 10.22, 7.42], "W82": [3.46, 5.03, 5.39], "W83": [8.79, 2.3, 11.32], "W84": [4.9, 2.32, 13.28], "W85": [8.37, 7.51, 6.83], "W86": [-1.14, 6.19, 13.11], "W87": [4.84, 8.38, 7.04], "W88": [11.26, 4.33, 9.38], "W89": [2.13, 1.85, 4.64], "W90": [0.87, 7.22, 6.79], "W92": [1.31, 1.28, 12.79], "W94": [9.88, 7.3, 11.32], "W95": [9.68, -0.82, 12.92], "W97": [3.54, 1.3, 1.28], "W98": [1.48, 9.66, 3.88], "W99": [6.09, 7.38, 4.36], "W100": [7.03, 4.59, 5.97], "W101": [3.52, 1.15, 9.87], "W102": [2.14, 4.32, 8.71], "W103": [7.65, 5.25, 9.53], "W104": [1.87, 4.45, 12.4], "W105": [4.78, 7.88, -0.43], "W106": [-0.79, 9.13, 9.43], "W107": [6.89, 0.58, 8.82], "Mn108": [1.88, 9.13, 0.43]}}, {"charge": "−1", "unpaired_electrons": 4, "carriers": "some trapped elsewhere in the film", "lowest_of_the_charges_tried_at_fermi_levels": "unknown, as one charge has no reliable energy", "correction_included_in_hse06_ev": 0.24, "bonds_of_the_added_Mn": "O at 1.86, O at 1.87, O at 1.88, O at 1.94, O at 2.05 Å", "new_bonds_between_anions": ["O1–O41 at 1.41 Å"], "atoms_with_most_spin": [{"atom": "Mn108", "spin": 3.68}], "trapped_pairs": [{"what": "two holes, in a new bond", "mainly_on": [{"atom": "O1", "from_the_added_atom_angstrom": 8.7, "bonds": "O at 1.41, W at 2.01 Å"}, {"atom": "O41", "from_the_added_atom_angstrom": 8.4, "bonds": "O at 1.41, W at 2.04, W at 2.19 Å"}]}], "other_minima": [{"uncorrected_energy_over_this_in_hse06_ev": 1.11, "unpaired_electrons": 4, "carriers": "on or beside the defect"}, {"uncorrected_energy_over_this_in_hse06_ev": 1.36, "unpaired_electrons": 2, "carriers": "on or beside the defect"}, {"uncorrected_energy_over_this_in_hse06_ev": 1.4, "unpaired_electrons": 4, "carriers": "on or beside the defect"}, {"uncorrected_energy_over_this_in_hse06_ev": 2.89, "unpaired_electrons": 2}], "unpaired_electrons_tried_in_either_method": [0, 2, 4], "starts": {"HSE06": 7, "r²SCAN": 25}, "largest_force_ev_per_angstrom": 0.025, "relaxed_positions_of_atoms_that_moved_over_0.15_angstrom": {"O1": [8.37, -0.99, 9.1], "O2": [1.17, 8.58, 5.3], "O3": [3.19, 4.43, 7.15], "O4": [11.04, 7.82, 9.97], "O5": [3.62, 3.91, -1.22], "O6": [6.23, 1.06, 13.9], "O7": [7.66, 1.34, 7.58], "O8": [0.1, 8.35, -0.16], "O9": [2.07, 6.06, 5.61], "O10": [-0.91, 13.59, 3.72], "O11": [11.95, 4.57, -0.73], "O12": [2.68, 1.89, 6.23], "O13": [3.58, 5.71, 9.56], "O14": [5.79, 3.75, 13.34], "O15": [7.99, 7.02, 8.64], "O16": [6.9, 5.7, 4.38], "O17": [4.93, 8.69, 5.16], "O18": [1.27, 6.14, -0.83], "O19": [-0.53, 6.68, 6.29], "O20": [3.18, 5.69, 12.64], "O21": [6.05, 5.89, 10.11], "O22": [7.94, 0.64, 1.93], "O23": [0.6, 2.9, 12.61], "O24": [0.44, 9.34, 10.71], "O25": [-3.86, 6.39, 9.77], "O26": [6.18, 7.91, 2.73], "O27": [7.11, 4.6, 7.94], "O28": [2.86, 0.38, 8.54], "O29": [3.3, 1.67, 3.01], "O30": [1.92, 8.63, 12.93], "O31": [1.62, 4.53, 10.66], "O32": [3.36, 7.9, 0.62], "O33": [3.3, 2.95, 9.42], "O34": [4.41, 6.23, 4.38], "O35": [-0.75, 5.55, 11.28], "O36": [5.47, 9.56, -0.04], "O37": [1.36, 10.89, 0.54], "O38": [4.96, 7.32, 11.97], "O39": [2.9, 3.75, 4.33], "O40": [10.76, -0.55, 14.2], "O41": [6.81, 9.21, 7.33], "O42": [3.17, 7.85, 7.13], "O43": [6.6, 10.3, 12.74], "O44": [10.95, 5.69, 11.46], "O45": [1.49, 8.83, 2.32], "O46": [0.48, 8.49, 8.05], "O47": [7.68, 1.06, 10.46], "O48": [0.42, 11.13, 3.72], "O49": [2.99, 0.03, 13.24], "O50": [-1.43, 7.3, 9.22], "O53": [9.77, 0.69, 11.86], "O54": [10.27, 3.08, 10.69], "O55": [5.11, 8.12, 8.99], "O56": [5.91, 6.94, 6.7], "O57": [3.98, 10.07, 12.04], "O59": [10.29, 7.74, 12.93], "O60": [3.97, -0.52, 10.78], "O61": [8.51, 2.84, 12.92], "O63": [0.88, 3.29, 8.27], "O64": [4.64, 2.74, 0.75], "O65": [1.35, 5.94, 8.12], "O66": [2.1, 2.13, 0.51], "O67": [0.34, -0.71, 9.47], "O68": [4.79, 1.84, 11.6], "O69": [2.1, 1.23, 11.08], "O70": [0.03, 0.24, 12.65], "O71": [8.5, 6.02, 6.3], "O72": [5.88, 6.84, 0.33], "O73": [8.42, 6.31, 11.14], "O74": [2.9, 8.12, 10.52], "O75": [3.05, 10.34, 4.06], "O76": [7.58, 8.15, 5.1], "O77": [7.9, 3.35, 5.49], "O78": [7.72, 3.7, 10.48], "O79": [5.28, 4.3, 5.85], "O80": [11.51, 3.18, 8.2], "O81": [4.57, 10.22, 7.33], "W82": [3.53, 5.0, 5.38], "W83": [8.81, 2.35, 11.34], "W84": [4.93, 2.31, 13.3], "W86": [-1.11, 6.2, 13.11], "W87": [4.8, 8.42, 6.98], "W88": [11.25, 4.34, 9.38], "W89": [2.14, 1.82, 4.63], "W90": [0.96, 7.22, 6.81], "W92": [1.36, 1.26, 12.78], "W94": [9.91, 7.33, 11.34], "W95": [9.7, -0.78, 12.92], "W96": [2.37, 9.72, 11.5], "W97": [3.55, 1.27, 1.28], "W98": [1.51, 9.67, 3.89], "W99": [6.09, 7.39, 4.32], "W100": [7.09, 4.72, 6.01], "W101": [3.59, 1.12, 9.86], "W102": [2.16, 4.28, 8.7], "W103": [7.65, 5.31, 9.57], "W104": [1.9, 4.43, 12.4], "W105": [4.82, 7.86, -0.44], "W106": [-0.77, 9.11, 9.44], "W107": [7.0, 0.46, 8.85], "Mn108": [1.91, 9.1, 0.45]}}, {"charge": "−2", "unpaired_electrons": 3, "carriers": "on or beside the defect", "lowest_of_the_charges_tried_at_fermi_levels": "unknown, as one charge has no reliable energy", "bonds_of_the_added_Mn": "O at 1.79, O at 1.82, O at 1.83, O at 1.83, O at 2.03, O at 2.12 Å", "atoms_with_most_spin": [{"atom": "Mn108", "spin": 2.8}], "other_minima": [{"uncorrected_energy_over_this_in_hse06_ev": 1.23, "unpaired_electrons": 3, "carriers": "some trapped elsewhere in the film"}, {"uncorrected_energy_over_this_in_hse06_ev": 2.33, "unpaired_electrons": 3, "carriers": "some trapped elsewhere in the film"}], "unpaired_electrons_tried_in_either_method": [1, 3], "starts": {"HSE06": 3, "r²SCAN": 18}, "largest_force_ev_per_angstrom": 0.018, "relaxed_positions_of_atoms_that_moved_over_0.15_angstrom": {"O2": [1.18, 8.32, 5.06], "O4": [11.23, 7.94, 9.99], "O5": [4.02, 4.8, -0.81], "O6": [5.98, 1.03, 13.72], "O8": [-0.15, 8.59, -0.1], "O9": [1.98, 5.83, 5.66], "O10": [-1.01, 13.15, 3.66], "O11": [12.04, 4.57, -0.9], "O12": [2.55, 1.36, 6.2], "O13": [3.47, 5.78, 9.55], "O14": [6.1, 3.73, 14.02], "O15": [7.92, 6.98, 8.43], "O16": [6.63, 5.3, 4.36], "O17": [4.92, 8.54, 4.99], "O18": [1.44, 6.79, -0.7], "O19": [-0.55, 6.62, 6.24], "O20": [3.2, 6.3, 12.29], "O21": [5.99, 5.9, 10.16], "O22": [8.13, 1.08, 1.67], "O23": [1.0, 3.25, 13.19], "O24": [0.54, 9.68, 10.35], "O25": [-3.85, 6.45, 9.62], "O26": [5.84, 7.37, 2.57], "O27": [6.97, 4.54, 8.01], "O28": [2.77, 0.48, 9.14], "O29": [3.29, 1.39, 3.0], "O30": [1.23, 8.42, 12.56], "O31": [1.73, 4.56, 10.92], "O32": [3.45, 8.44, 0.3], "O33": [3.38, 3.08, 9.52], "O34": [4.18, 5.92, 4.37], "O35": [-0.73, 5.71, 11.31], "O37": [1.65, 10.5, 0.58], "O39": [2.77, 3.39, 4.43], "O40": [10.38, -0.59, 13.74], "O41": [6.84, 8.99, 6.97], "O42": [3.16, 7.86, 6.96], "O44": [10.8, 5.82, 11.52], "O45": [1.37, 8.32, 2.03], "O46": [0.52, 8.48, 7.88], "O48": [0.42, 10.76, 3.44], "O49": [2.77, -0.15, 13.45], "O50": [-1.39, 7.36, 9.27], "O51": [8.77, 9.1, 10.72], "O52": [9.54, 8.4, 6.56], "O54": [10.29, 3.14, 10.58], "O56": [5.75, 6.74, 6.54], "O57": [3.6, 9.6, 12.59], "O58": [5.39, 1.14, 9.37], "O59": [10.22, 8.08, 12.75], "O60": [4.25, -0.21, 11.3], "O61": [8.63, 2.93, 13.0], "O62": [5.43, 0.51, 1.4], "O63": [0.76, 3.32, 8.76], "O64": [4.4, 2.66, 0.61], "O65": [1.29, 5.93, 8.15], "O66": [1.96, 1.86, 0.75], "O67": [0.07, -0.91, 9.12], "O68": [4.9, 2.51, 11.74], "O69": [2.4, 1.59, 11.61], "O70": [-0.09, 0.76, 12.58], "O71": [8.34, 5.79, 6.19], "O72": [5.85, 7.06, -0.03], "O73": [8.42, 6.53, 10.96], "O75": [3.04, 9.9, 3.58], "O76": [7.48, 7.76, 4.75], "O77": [7.75, 3.1, 5.69], "O78": [7.82, 3.97, 10.56], "O79": [5.09, 4.08, 5.99], "O80": [11.51, 3.26, 8.11], "W82": [3.42, 4.68, 5.45], "W83": [8.74, 2.52, 11.37], "W84": [4.94, 2.62, 13.5], "W85": [8.03, 7.67, 6.63], "W86": [-1.2, 6.39, 13.0], "W88": [11.17, 4.34, 9.35], "W89": [2.07, 1.44, 4.58], "W90": [0.98, 7.12, 6.69], "W92": [1.35, 1.45, 13.11], "W93": [4.39, 7.13, 10.21], "W94": [9.9, 7.59, 11.17], "W96": [2.2, 9.69, 11.5], "W97": [3.62, 1.0, 1.27], "W98": [1.48, 9.27, 3.53], "W99": [5.88, 7.02, 4.21], "W100": [6.98, 4.54, 6.08], "W101": [3.74, 1.39, 10.16], "W102": [2.09, 4.34, 8.85], "W103": [7.6, 5.47, 9.5], "W104": [2.09, 4.88, 12.61], "W106": [-0.73, 9.11, 9.21], "Mn108": [1.66, 8.75, 0.07]}}, {"charge": "−3", "unpaired_electrons": 4, "carriers": "on or beside the defect", "lowest_of_the_charges_tried_at_fermi_levels": "unknown, as one charge has no reliable energy", "correction_included_in_hse06_ev": 0.17, "bonds_of_the_added_Mn": "O at 1.87, O at 1.88, O at 1.89, O at 1.97, O at 2.04 Å", "atoms_with_most_spin": [{"atom": "Mn108", "spin": 3.68}], "unpaired_electrons_tried_in_either_method": [0, 2, 4], "starts": {"HSE06": 1, "r²SCAN": 15}, "largest_force_ev_per_angstrom": 0.029, "relaxed_positions_of_atoms_that_moved_over_0.15_angstrom": {"O2": [1.16, 8.47, 5.15], "O3": [3.02, 4.29, 7.15], "O4": [11.12, 7.87, 9.98], "O5": [3.91, 4.59, -0.88], "O6": [6.07, 1.0, 13.73], "O7": [8.24, 0.85, 8.47], "O8": [-0.18, 8.35, -0.06], "O9": [2.03, 5.98, 5.62], "O10": [-1.03, 13.31, 3.51], "O11": [12.0, 4.39, -0.98], "O12": [2.42, 1.66, 6.23], "O14": [6.09, 3.74, 13.68], "O15": [7.91, 6.95, 8.48], "O16": [6.71, 5.43, 4.32], "O18": [1.35, 6.46, -0.85], "O19": [-0.52, 6.65, 6.25], "O20": [3.18, 6.17, 12.3], "O21": [5.97, 5.85, 10.15], "O22": [8.12, 0.95, 1.72], "O23": [0.9, 3.06, 12.91], "O24": [0.44, 9.62, 10.44], "O25": [-3.9, 6.41, 9.61], "O26": [5.97, 7.58, 2.6], "O27": [6.95, 4.53, 7.95], "O28": [2.86, 0.3, 8.86], "O29": [3.37, 1.59, 3.09], "O30": [1.22, 8.46, 12.64], "O31": [1.7, 4.5, 10.77], "O32": [3.44, 8.37, 0.34], "O33": [3.3, 2.93, 9.42], "O34": [4.25, 6.06, 4.31], "O35": [-0.78, 5.64, 11.21], "O37": [1.53, 10.79, 0.65], "O39": [2.72, 3.59, 4.38], "O40": [10.4, -0.63, 13.79], "O42": [3.16, 7.92, 6.99], "O44": [10.81, 5.73, 11.49], "O45": [1.35, 8.47, 2.16], "O46": [0.49, 8.51, 7.95], "O47": [7.3, 1.42, 11.0], "O48": [0.44, 10.94, 3.54], "O49": [2.89, -0.04, 13.4], "O50": [-1.45, 7.34, 9.2], "O51": [8.72, 9.0, 10.81], "O52": [9.56, 8.42, 6.7], "O53": [9.74, 0.78, 11.62], "O54": [10.26, 3.08, 10.5], "O56": [5.76, 6.77, 6.55], "O57": [3.61, 9.62, 12.55], "O58": [5.41, 1.13, 9.35], "O59": [10.17, 7.93, 12.81], "O60": [4.16, -0.37, 11.14], "O61": [8.68, 2.98, 12.97], "O62": [5.43, 0.49, 1.41], "O63": [0.78, 3.31, 8.5], "O64": [4.61, 2.75, 0.75], "O65": [1.32, 5.94, 8.13], "O66": [2.1, 2.05, 0.67], "O67": [0.09, -0.84, 9.2], "O68": [4.68, 2.24, 11.71], "O69": [2.19, 1.33, 11.32], "O70": [-0.1, 0.49, 12.69], "O71": [8.35, 5.84, 6.21], "O73": [8.38, 6.41, 11.01], "O75": [3.06, 10.03, 3.73], "O76": [7.54, 7.86, 4.83], "O77": [7.77, 3.17, 5.6], "O78": [7.78, 3.88, 10.51], "O79": [5.13, 4.14, 5.86], "O80": [11.47, 3.24, 8.03], "W82": [3.45, 4.83, 5.39], "W83": [8.75, 2.47, 11.37], "W84": [4.96, 2.51, 13.44], "W85": [8.05, 7.7, 6.73], "W86": [-1.21, 6.23, 12.98], "W88": [11.15, 4.31, 9.28], "W89": [2.04, 1.63, 4.57], "W90": [0.99, 7.16, 6.78], "W92": [1.34, 1.31, 12.96], "W94": [9.85, 7.46, 11.22], "W96": [2.15, 9.64, 11.57], "W97": [3.62, 1.17, 1.36], "W98": [1.49, 9.43, 3.66], "W99": [5.96, 7.15, 4.22], "W100": [6.99, 4.59, 6.02], "W101": [3.7, 1.17, 10.04], "W102": [2.14, 4.25, 8.78], "W103": [7.56, 5.39, 9.49], "W104": [2.05, 4.73, 12.49], "W106": [-0.79, 9.11, 9.26], "Mn108": [1.62, 8.79, 0.23]}}, {"charge": "−4", "unpaired_electrons": 5, "carriers": "on or beside the defect", "lowest_of_the_charges_tried_at_fermi_levels": "unknown, as one charge has no reliable energy", "correction_included_in_hse06_ev": 0.23, "bonds_of_the_added_Mn": "O at 2.01, O at 2.03, O at 2.04, O at 2.13, O at 2.22 Å", "atoms_with_most_spin": [{"atom": "Mn108", "spin": 4.57}], "unpaired_electrons_tried_in_either_method": [1, 3, 5], "starts": {"HSE06": 1, "r²SCAN": 18}, "largest_force_ev_per_angstrom": 0.023, "relaxed_positions_of_atoms_that_moved_over_0.15_angstrom": {"O2": [1.08, 8.61, 5.38], "O3": [2.96, 4.34, 7.11], "O4": [11.13, 7.92, 10.07], "O5": [3.98, 4.71, -0.84], "O6": [6.0, 0.98, 13.68], "O7": [8.27, 0.85, 8.45], "O8": [-0.29, 8.24, 0.01], "O9": [1.94, 6.05, 5.61], "O10": [-1.12, 13.4, 3.42], "O11": [12.05, 4.28, -1.05], "O12": [2.28, 1.78, 6.2], "O14": [6.13, 3.7, 13.73], "O15": [7.89, 6.95, 8.43], "O16": [6.63, 5.45, 4.27], "O17": [4.92, 8.64, 5.03], "O18": [1.39, 6.5, -0.9], "O19": [-0.6, 6.69, 6.34], "O21": [5.95, 5.85, 10.12], "O22": [8.08, 1.0, 1.68], "O23": [0.99, 3.11, 12.91], "O24": [0.42, 9.81, 10.39], "O25": [-3.92, 6.42, 9.59], "O26": [5.89, 7.6, 2.56], "O27": [6.91, 4.54, 7.91], "O28": [2.89, 0.34, 8.82], "O29": [3.29, 1.63, 3.07], "O31": [1.73, 4.51, 10.78], "O32": [3.55, 8.18, 0.29], "O33": [3.34, 2.96, 9.39], "O34": [4.17, 6.13, 4.29], "O35": [-0.78, 5.7, 11.16], "O37": [1.52, 10.8, 0.62], "O39": [2.63, 3.67, 4.33], "O40": [10.36, -0.6, 13.82], "O42": [3.16, 7.91, 7.01], "O44": [10.79, 5.7, 11.48], "O45": [1.42, 8.53, 2.5], "O46": [0.46, 8.55, 8.04], "O47": [7.31, 1.42, 10.97], "O48": [0.32, 11.03, 3.58], "O49": [2.87, -0.02, 13.36], "O50": [-1.52, 7.43, 9.22], "O51": [8.71, 8.99, 10.85], "O52": [9.54, 8.39, 6.61], "O53": [9.73, 0.78, 11.6], "O54": [10.26, 3.07, 10.45], "O56": [5.75, 6.78, 6.51], "O57": [3.55, 9.59, 12.59], "O58": [5.44, 1.19, 9.29], "O59": [10.1, 7.87, 12.87], "O60": [4.2, -0.32, 11.09], "O61": [8.7, 3.01, 12.92], "O62": [5.4, 0.53, 1.41], "O63": [0.79, 3.32, 8.55], "O64": [4.56, 2.77, 0.71], "O65": [1.28, 5.96, 8.16], "O66": [2.05, 2.04, 0.64], "O67": [-0.01, -0.81, 9.2], "O68": [4.68, 2.32, 11.69], "O69": [2.2, 1.39, 11.28], "O70": [-0.12, 0.59, 12.61], "O71": [8.29, 5.83, 6.15], "O72": [6.01, 6.99, -0.07], "O73": [8.35, 6.41, 10.98], "O75": [2.99, 10.26, 4.02], "O76": [7.5, 7.88, 4.78], "O77": [7.65, 3.17, 5.55], "O78": [7.77, 3.87, 10.47], "O79": [5.04, 4.19, 5.82], "O80": [11.5, 3.32, 7.99], "O81": [4.68, 10.15, 7.51], "W82": [3.35, 4.9, 5.36], "W83": [8.76, 2.48, 11.33], "W84": [4.95, 2.54, 13.43], "W85": [8.01, 7.69, 6.68], "W86": [-1.2, 6.21, 12.99], "W88": [11.15, 4.36, 9.27], "W89": [1.94, 1.71, 4.54], "W90": [0.92, 7.19, 6.86], "W92": [1.35, 1.34, 12.91], "W93": [4.32, 7.12, 10.2], "W94": [9.84, 7.42, 11.26], "W96": [2.1, 9.62, 11.58], "W97": [3.57, 1.19, 1.34], "W98": [1.44, 9.58, 3.9], "W99": [5.9, 7.18, 4.19], "W100": [6.9, 4.61, 5.99], "W101": [3.75, 1.13, 10.03], "W102": [2.18, 4.24, 8.8], "W103": [7.54, 5.39, 9.46], "W104": [2.11, 4.79, 12.47], "W106": [-0.84, 9.19, 9.3], "Mn108": [1.63, 8.77, 0.4]}}]}